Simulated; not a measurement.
{"material": "amorphous Ta₅₀Zr₃₀Te₂₀ oxide", "family": "optical oxide films and glasses", "design": {"base": "Ta", "second": "Zr", "second_percent": 30, "third": "Te", "third_percent": 20, "fourth": null, "fourth_percent": 0}, "nominal_atomic_percent": {"O": 69.23, "Ta": 15.38, "Te": 6.15, "Zr": 9.23}, "method": "The learned potential PET-MAD-S 1.6 cooled 6 melts of about 102 atoms (starting temperature 4000 to 4400 K) at 87 to 97 K/ps, with its pressure corrected to DFT's, to 45% of their starting temperature, and then to 300 K in a few ps. r²SCAN+rVV10 then relaxed each glass's atoms and volume at 0 K. Springs kept the hot anions from pairing. So fast a quench leaves more disorder than a real glass has, and the composition may really crystallise or unmix. VASP then calculated the cells in r²SCAN+rVV10 at one k-point, without spin. A cell counts as relaxed if no force is over 0.15 eV/Å. A learned potential proposes how the ions follow a strain or a field, and directions in which it slides are pinned. That can leave one cell's modulus a fifth too high. The moduli are Voigt's averages, an upper bound. Neighbours are counted within 1.32 times the cation's usual distance to its three nearest anions, and their means are over the cations. The mean bond length averages each kind of bond's median. The formation energy is from the elements' crystals and molecules, whose runs had their own cutoff and k-meshes, with no correction. The electrons' responses are plain r²SCAN's. The spectrum is of independent electrons on a finer mesh, with the empty bands raised by HSE06's shift. Tauc's line is fitted where α is 30,000 to 200,000 per cm, and no gap is given where it ends well below the cells' lowest transitions. The index is at 633 nm, from ε∞ in a finite field, with that spectrum's dispersion.", "check_against_measurements": {"summary": "Against measurements on dense films and bulk glasses of oxides and oxynitrides, this method's mean error, and its root-mean-square error in a change, were: density 1% low and 5% (45 cases); Young's modulus 18% low and 21% (29 cases); index 1% high and 3% (34 cases); dielectric constant κ 3% low and 37% (76 cases); Tauc gap 13% low and 23% (31 cases, and 1 with no value). Over amorphous materials of all sorts, they were 1% high and 2% for 50 bond lengths, and 1% high and 13% for 53 coordination numbers. No formation energy or thermal conductivity was compared.", "properties": {"density": {"bar": "met", "least_change_taken_as_resolved": "12%"}, "Young's modulus": {"bar": "missed, with an error in a change of 21% (23% among films), against a bar of 11% and 64% for predicting no change", "least_change_taken_as_resolved": "26%"}, "refractive index": {"bar": "missed, with an error in a change of 4.1% among films, against a bar of 3.5% and 19% for predicting no change", "least_change_taken_as_resolved": "7%"}, "dielectric constant κ": {"bar": "missed, with an error in a change of 37% (45% among films), against a bar of 15% and 90% for predicting no change", "least_change_taken_as_resolved": "57%"}, "Tauc gap": {"bar": "missed, with an error in a change of 23%, against a bar of 9% and 39% for predicting no change", "least_change_taken_as_resolved": "26%"}, "mean bond length": {"bar": "missed, with an error in a change of 2.7% among films, against a bar of 2% and 22% for predicting no change", "least_change_taken_as_resolved": "4%"}, "mean coordination number": {"bar": "missed, with an error in a change of 13% (15% among films), against a bar of 10% and 69% for predicting no change", "least_change_taken_as_resolved": "17%"}}}, "known_limit": "In the comparison with measurements, five of nine films with much La or Zr had a calculated κ of 1.6 to 1.8 times the measured one, though two of LaLuO₃ had a third too little. So a rise in κ that comes from adding either may not be real.", "density_g_per_cm3": {"mean": 6.559, "standard_error": 0.106, "cells": 6}, "youngs_modulus_gpa": {"mean": 92.161, "standard_error": 3.723, "cells": 6}, "refractive_index": {"mean": 2.116, "standard_error": 0.018, "cells": 4}, "static_dielectric_constant": {"mean": 19.702, "standard_error": 1.252, "cells": 4}, "tauc_gap_ev": {"mean": 4.383, "standard_error": 0.033, "cells": 4}, "mean_coordination": {"mean": 5.691, "standard_error": 0.042, "cells": 6}, "mean_bond_length_angstrom": {"mean": 2.025, "standard_error": 0.003, "cells": 6}, "formation_energy_ev_per_atom": {"mean": -2.84, "standard_error": 0.016, "cells": 6}, "reuss_lower_bound_on_youngs_modulus_gpa": 82.428, "neighbours": {"O": {"Ta": {"number": 1.303, "median_distance_angstrom": 1.972}, "Te": {"number": 0.364, "median_distance_angstrom": 1.95}, "Zr": {"number": 0.863, "median_distance_angstrom": 2.136}}, "Ta": {"O": {"number": 5.862, "median_distance_angstrom": 1.972}}, "Te": {"O": {"number": 4.053, "median_distance_angstrom": 1.95}}, "Zr": {"O": {"number": 6.518, "median_distance_angstrom": 2.136}}}, "spectrum": {"note": "Near and below the gap it includes the defect states that so fast a quench leaves.", "photon_energy_ev": [3.4, 3.9, 4.4, 4.9, 5.4, 5.9, 6.4, 6.9, 7.4], "epsilon_2": [0.0, 0.025, 0.065, 0.503, 1.742, 3.454, 4.956, 5.74, 5.655]}, "notes_on_the_results": {"remarks": ["HSE06's highest filled and lowest empty levels at Γ, which may be a defect's, lie 4.16, 4.43, 4.30, 3.58 eV apart in the cells. It puts the six levels on each side of the gap 1.01 eV further apart, on average, than r²SCAN does.", "Tauc's line is fitted to the cells' mean r²SCAN spectrum of independent electrons, raised by that much, where α is 30,000 to 200,000 cm⁻¹. α first reaches 10,000 cm⁻¹ at 4.55 eV and 100,000 cm⁻¹ at 5.15 eV.", "The cells' own indices are 2.088, 2.163, 2.127, 2.087, and those cells' mean density is 6.503 g/cm³."]}, "run_times": ["melt and quench on the learned potential PET-MAD-S 1.6 (with VASP's single points, to correct its pressure), 6 runs (97 to 104 atoms): 6,930 to 9,003 s each on 4 vCPUs (AMD EPYC).", "r²SCAN+rVV10 relaxation in VASP, 6 runs (97 to 104 atoms): 406 to 1,318 s each on 16 vCPUs (AMD EPYC, Intel Xeon).", "r²SCAN response to a field in VASP, 4 runs (101 to 104 atoms): 1,719 to 2,826 s each on 16 vCPUs (AMD EPYC).", "r²SCAN+rVV10 force constants in VASP, 4 runs (101 to 104 atoms): 612 to 1,186 s each on 16 vCPUs (AMD EPYC, Intel Xeon).", "r²SCAN+rVV10 elastic constants in VASP, 6 runs (97 to 104 atoms): 923 to 1,728 s each on 16 vCPUs (AMD EPYC, Intel Xeon).", "HSE06 levels in VASP, 4 runs (101 to 104 atoms): 278 to 330 s each on 16 vCPUs (AMD EPYC).", "r²SCAN optical spectrum in VASP, 4 runs (101 to 104 atoms): 677 to 971 s each on 16 vCPUs (AMD EPYC, Intel Xeon).", "r²SCAN response to a field in VASP (again, by damped steps, as the Born charges had missed their sum rule) (104 atoms): 8,076 s on 16 vCPUs (AMD EPYC)."]}